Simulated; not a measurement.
{"formula": "CaLa2MnO6", "space_group": "R-3", "property": "orbital make-up of the electronic states", "method": {"name": "r²SCAN+U (U = 1.7 eV on Mn), with Löwdin's projections of the states", "program": "our DFT code", "known_error": "In our tests on eleven compounds of Cr to Ni, VASP's U, which acts on other orbitals than our DFT code's, gave the d states 1 to 9 points more of the valence edge, in one made the lowest empty state another band's, and moved the d states' centre up by up to 0.4 eV and the anion's p down by up to 0.6 in the five where those were compared, while another choice of orbitals often changes a share by 10 to 60% of itself."}, "notes": ["Our DFT code projects the states on free atoms' orbitals, made orthogonal by Löwdin's method, and our own script averages over energy, so counts and shares are approximate.", "A shell's centre is the mean energy of the middle 80% of its filled states, over all its element's atoms, and its marks are the means around their 10% and 90% points. Its count includes its share of the bonds, so a formally empty shell has one too.", "What a shell has below the lowest energy that is counted, as in the 2s bands of N, O and F, is left out, so its count can be short.", "Energies are from the valence-band top, and states are counted down to −12 eV. A shell may have gaps between its marks, so its centre is a mean and needn't be a level. Weight in a distant band can pull a mark far out, and the centre too.", "The U lowers the filled states of the shell that it acts on and raises the empty ones, so these figures depend on its size.", "The shares of the highest filled and the lowest empty state are means over any states that are degenerate with them. Those within 0.3 eV can differ, since a flatter band nearby can outweigh that state.", "The rest of the states lies in shells that aren't named, such as most elements' outer s, or in no orbital, as between the atoms. Most metals' empty p shells aren't projected on, so their neighbours' counts and shares take in part of that weight.", "The empty d shell of Ca is projected on for the shares, and not for the counts.", "The d shells of Ca and La are wide enough to take in part of the neighbours' states, so their weight in the filled states can be too high.", "The f shell of La is empty in the free atom, so its count is mixed in from other states, and its weight in the filled states depends much on the projection.", "r²SCAN puts the empty f levels of La too low, so their share of the lowest empty states can be too high.", "The remaining notes are on the crystal's structure and ground state.", "In our tests on oxides, the gap in r²SCAN with a U missed measured ones by 0.5 eV on average, and was about as often too wide as too narrow.", "r²SCAN+U can choose the wrong magnetic order, or give one to a crystal that really has none."], "structure": {"cell": {"a": 5.783, "c": 13.513}, "sites": [["Ca", "3a", 0, 0, 0], ["La", "6c", 0, 0, 0.2577], ["Mn", "3b", 0, 0, 0.5], ["O", "18f", 0.0385, 0.4309, 0.2478]], "relaxed_in": "r²SCAN+U (U = 1.7 eV on Mn)", "starting_structure": "a calculated one from the Materials Project"}, "values": {"filled_shells": {"La 5d": {"electrons_per_atom": 1.2, "centre_eV": -2.15, "lower_mark_eV": -3.8, "upper_mark_eV": -0.7}, "La 4f": {"electrons_per_atom": 0.2, "centre_eV": -1.36, "lower_mark_eV": -3.2, "upper_mark_eV": -0.4}, "Mn 3d": {"electrons_per_atom": 4.7, "centre_eV": -3.39, "lower_mark_eV": -4.6, "upper_mark_eV": -0.7}, "O 2p": {"electrons_per_atom": 4.9, "centre_eV": -1.76, "lower_mark_eV": -3.6, "upper_mark_eV": -0.4}}, "shares_within_0.3_eV_of_the_valence_band_top_percent": {"O 2p": 89, "Mn 3d": 3, "La 5d": 2, "La 4f": 1, "Ca 3d": 1, "the rest": 3}, "shares_within_0.3_eV_of_the_conduction_band_bottom_percent": {"Mn 3d": 49, "O 2p": 34, "La 5d": 4, "Ca 3d": 3, "La 4f": 3, "the rest": 7}, "shares_of_the_highest_filled_state_percent": {"O 2p": 92, "La 5d": 3, "Mn 3d": 1, "La 4f": 1, "the rest": 4}, "shares_of_the_lowest_empty_state_percent": {"Mn 3d": 52, "O 2p": 28, "Ca 3d": 6, "La 4f": 4, "La 5d": 3, "the rest": 8}}, "ground_state": {"method": "r²SCAN+U", "program": "our DFT code", "energy_above_hull_meV_per_atom": 13, "magnetic_order": "antiferromagnetic"}, "notes_on_the_results": {"notes": ["The remaining notes are on the crystal's structure and ground state.", "The crystal lies 13 meV per atom above another structure of this formula, one from our own calculations in space group P2_1/c."]}, "run_times": {"this_property": ["Our DFT code, r²SCAN+U single point with density of states, 2 runs (20 atoms, 75 k-points, 700-point k-mesh for the density of states, spin-polarised): 5.2 to 5.7 min each on 16 vCPUs (AMD EPYC).", "Of these, the runs added for the analysis of the shells (methods run: r²SCAN+U) used 84 vCPU-minutes.", "Of these, the runs added for the analysis of the band edges (methods run: r²SCAN+U) used 91 vCPU-minutes.", "A calculation may also rest on runs that weren't added for it."]}}